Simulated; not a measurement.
{"formula": "FeSeS", "space_group": "P2_1/c", "property": "lattice thermal conductivity", "of": {"temperature_K": 300}, "method": {"name": "the phonons' Boltzmann equation with three-phonon, four-phonon and isotope scattering, and wave-like tunnelling between branches, on forces from r²SCAN", "program": "The DFT code, phono3py 4.13 and FourPhonon 1.3, with our own scripts for the force constants", "known_error": "In our test of r²SCAN near 300 K on 44 crystals that are bonded in three dimensions, it lay typically 13% above single crystals' measured values and 50% above polycrystals', and one in ten was off by a factor of 2."}, "notes": ["Se and S are ordered here on sites with like surroundings, over which a real sample may mix them at random. The conductivity is the ordered model's. Scattering by disorder is left out, so the disordered alloy's may be several times lower, above all where it mixes unlike masses.", "The conductivity is a mean over directions, for the perfect lattice as it is at 0 K, whether or not that survives to this temperature.", "The force constants were fitted to the forces in 118 randomly displaced supercells, with Born charges found by perturbation theory with r²SCAN.", "The strongest bonds set the cubic forces' share, which says little of a loosely held atom.", "The carriers' medians are weighted by the heat that each mode carries, and that of the free path needn't be the product of the other two. These medians follow whichever modes still carry the heat, so more scattering can raise them.", "Branches are counted from the lowest at each wavevector.", "The phonons' mesh has 729 wavevectors, and a listed mode's share of the heat is that of all its equivalent wavevectors together. The modes nearest Γ also stand for the longer waves that the mesh misses, so their shares, and those of the lowest frequencies, depend on the mesh.", "Tunnelling between branches is in the conductivity, and is left out of the shares of the heat and of the medians.", "The grains' walls are taken to scatter every phonon. The values by axis within one grain include tunnelling.", "Wavevectors q are in the reciprocal axes of the conventional cell."], "structure": {"cell": {"a": 5.785, "b": 5.581, "c": 5.777, "beta": 105.93}, "sites": [["Fe", "4e", 0.2378, 0.0094, 0.2445], ["Se", "4e", 0.3505, 0.627, 0.148], ["S", "4e", 0.1416, 0.1267, 0.856]], "relaxed_in": "r²SCAN", "starting_structure": "a calculated one from the Alexandria database"}, "values": {"conductivity_W_per_m_K": 24, "conductivity_by_axis_W_per_m_K": {"a": 23, "b": 24, "c": 25}, "isotopically_pure_conductivity_W_per_m_K": 26, "conductivity_in_100_nm_grains_W_per_m_K": 14, "conductivity_by_axis_within_one_100_nm_grain_W_per_m_K": {"a": 13, "b": 14, "c": 14}, "frequency_below_which_heat_is_carried_in_100_nm_grains_cm-1": {"50%": 127, "90%": 243}, "percent_of_heat_by_the_lowest_three_branches_in_100_nm_grains": 65, "lattice_thermal_diffusivity_mm2_per_s": 10, "isochoric_heat_capacity_MJ_per_m3_K": 2.4, "heat_carriers": {"median_free_path_nm": 72, "median_speed_km_per_s": 3.8, "median_lifetime_ps": 18, "percent_of_heat_capacity_that_carries_half_the_heat": 2.3}, "frequency_below_which_heat_is_carried_cm-1": {"50%": 107, "90%": 213}, "percent_of_heat_by_frequency_cm-1": {"0 to 50": 14, "50 to 100": 31, "100 to 150": 34, "150 to 200": 10, "200 to 250": 6, "250 to 300": 3, "over 300": 2}, "percent_of_heat_by_branch": {"1": 30, "2": 21, "3": 25, "4": 5, "5": 3, "6": 2, "7 to 36": 13}, "modes_that_carry_the_most_heat": [{"branch": 1, "at": "q = (0, 0, 1/9)", "equivalent_wavevectors": 2, "frequency_cm-1": 26, "speed_km_per_s": 3.9, "lifetime_ps": 200, "percent_of_heat": 1.5}, {"branch": 1, "at": "q = (0, 1/9, 0)", "equivalent_wavevectors": 2, "frequency_cm-1": 26, "speed_km_per_s": 3.8, "lifetime_ps": 180, "percent_of_heat": 1.3}, {"branch": 3, "at": "q = (1/9, 0, −1/9)", "equivalent_wavevectors": 2, "frequency_cm-1": 54, "speed_km_per_s": 6.5, "lifetime_ps": 61, "percent_of_heat": 1.2}, {"branch": 3, "at": "q = (1/9, 1/9, 0)", "equivalent_wavevectors": 4, "frequency_cm-1": 64, "speed_km_per_s": 6.6, "lifetime_ps": 34, "percent_of_heat": 1.2}, {"branch": 3, "at": "q = (0, 1/9, 1/9)", "equivalent_wavevectors": 4, "frequency_cm-1": 64, "speed_km_per_s": 6.6, "lifetime_ps": 34, "percent_of_heat": 1.2}, {"branch": 1, "at": "q = (1/9, 0, 0)", "equivalent_wavevectors": 2, "frequency_cm-1": 26, "speed_km_per_s": 3.9, "lifetime_ps": 160, "percent_of_heat": 1.2}, {"branch": 3, "at": "q = (0, 1/9, 0)", "equivalent_wavevectors": 2, "frequency_cm-1": 50, "speed_km_per_s": 7.4, "lifetime_ps": 43, "percent_of_heat": 1.2}, {"branch": 3, "at": "q = (0, 0, 1/9)", "equivalent_wavevectors": 2, "frequency_cm-1": 47, "speed_km_per_s": 7.0, "lifetime_ps": 42, "percent_of_heat": 1.0}], "heat_capacity_weighted_anharmonic_linewidth_percent_of_frequency": 0.23, "cubic_forces_at_classical_thermal_displacements_percent_of_harmonic": 11, "four_phonon_percent_of_heat_carrying_phonons_scattering": 3, "tunnelling_percent_of_conductivity": 1}, "ground_state": {"method": "r²SCAN", "program": "dft", "energy_above_hull_meV_per_atom": 27, "magnetic_order": "none"}, "notes_on_the_results": {"notes": ["The conductivity would be 4% higher without four-phonon scattering, and 1% lower in the relaxation-time approximation.", "Our own correction for the longest sound waves, which phono3py's mesh samples poorly, gives 8% of the conductivity.", "By the fitted force constants, the lowest optical mode at Γ is 153 cm⁻¹, moving the atoms mostly along c, with 76% of its kinetic energy on Se and 16% on Fe; and the lowest mode of the waves that double the cell, at q = (1/2, 0, 0), is 107 cm⁻¹, moving the atoms mostly along c, with 69% of its kinetic energy on Se and 22% on Fe. A mode can be low because its atoms are heavy, so these shares needn't show which atom is held most loosely.", "A separate calculation of its harmonic spectrum, by frozen waves, found no imaginary mode at its own wavevectors.", "The remaining notes are on the crystal's structure and ground state.", "At its size, the gap in r²SCAN is typically 20 to 40% too narrow, by our tests, and can be under half the real one."]}, "run_times": {"this_property": ["Drawing of randomly displaced supercells: 2 s on 4 vCPUs (AMD EPYC).", "r²SCAN single point, 94 runs: from 9 s (60 atoms, 6 k-points) to 71 s (60 atoms, 16 k-points) on 16 vCPUs, summing to 33 min.", "r²SCAN single point, 28 runs (36 atoms): from 24 s (2×2×2 k-mesh) to 44 s (12 k-points) on 4 vCPUs (Intel Xeon), summing to 16 min.", "r²SCAN DFPT permittivity and Born charges with their ground state (12 atoms, 150 k-points, further k-points of its own for the field's response): 55 s on 16 vCPUs (Intel Xeon).", "phono3py and FourPhonon, phonon Boltzmann transport with three-phonon scattering and randomly sampled four-phonon processes, after a fit of force constants to given forces (12 atoms, 729 three-phonon q-points): 23 min on 16 vCPUs (AMD EPYC).", "Together these used 16 vCPU-hours."]}}